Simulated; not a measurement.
{"step": "Si–H + H in a bond of the channel → bare Si + H₂, in a cell of charge +1", "site": "a dangling bond on Si, backed by two C and one N", "place": "0.6 Å into the 4H-SiC from interface 1, 4H-SiC(11-20) under nitrided SiO₂", "stack": "nitrided SiO₂ on 4H-SiC(11-20)", "series": ["H that takes the H off one passivated site (at H162, a dangling bond on Si, backed by two C and one N) in a stack of nitrided SiO₂ on 4H-SiC(11-20), by that H", "the step X–H + H in a bond of the channel → bare X + H₂, in a cell of charge +1 (X is the site's own atom), at the dangling bonds in a stack of nitrided SiO₂ on 4H-SiC(11-20)"], "model": "The clean cell has 251 atoms and is 10.7 × 10.1 Å in the plane. It repeats 15 Å of 4H-SiC and 12 Å of amorphous SiO₂, with no vacuum. In the plane the 4H-SiC has r²SCAN's lattice constant (a = 3.078 Å). The film is one small, fully bonded network of about 2.3 g/cm³, which stands in for the glass. Each face has seven Si–O and one C–Si bonds to the film, with six threefold N atoms in place of C. The cell is one of 48 networks that were annealed by switching bonds under a model of springs, with four H atoms on chosen sorts of site. The learned potential PET-MAD relaxed the lowest, and r²SCAN chose among eight for a low energy, a clean gap, a small field in the channel and a usual density. The cell was aged until 47 anneals and pushes with PET-MAD proposed nothing that r²SCAN put 0.01 eV lower. r²SCAN then relaxed its atoms and its period. A real interface has many local structures, and this is only one.", "method": "Plane-wave PAW DFT in our DFT code, with waves that fade out about a cutoff of 510 eV and end at 561, the one k-point (¼, ¼, ¼) and 0.01 eV of Gaussian smearing. A model of springs sketched routes for this step, with its possible partners and the sides from which they meet. A learned potential followed those, and proposed 2 routes. The meta-GGA r²SCAN took a single point at each one's top, and relaxed the ends of each, with all atoms free in a fixed lattice. It ran a climbing-image nudged elastic band of five inner images on 2 of them, and the one with about the lowest top is given, with a preference for the named bonds and for low ends. The screened hybrid HSE06 then relaxed that route's ends and band again. The values in the double range-separated hybrid HISS are single points on HSE06's structures. A charge's periodic images are removed by this study's own solution of Komsa and Pasquarello's model for layered dielectrics. A band edge is the bulk's in the same functional, lined up by the potential in its layer. Every functional's start, top and end were solved with a search for lower electronic states. This is one step at one site of one model, and another mechanism can be lower. The energies have no vibrations, tunnelling or temperature.", "known_errors": "Against 10 measured activation energies of H₂'s reaction with dangling bonds and of the H's loss, with zero-point terms, HSE06 was 0.35 eV off on average (16% of their size). That missed our marks, but beat predicting no change between like cases. The others' mean misses were: HISS 0.36 eV (17%), r²SCAN 0.39 eV (18%). At the Si and Ge of a channel, its barriers counted from H₂ in the gas were on average 0.33 eV too low (21%), and its energies to free an H atom 0.48 eV too high (18%). Some of the measured barriers count from H₂ dissolved in the oxide, which could move that first error by 0.1 eV (6%) either way. Those are all in Si, SiGe, SiC or SiO₂, and no other material's, passivant's or step's energy was checked. In 162 cases drawn at random, a wider search from another seed found a top over 0.1 eV lower in r²SCAN for 11, by up to 1.05 eV (65% of its barrier). In 124 cases, VASP's r²SCAN barrier on the same structures differed by 0.01 eV on average (0.9%). A site alone was relaxed once from the clean stack's structure, with no search for lower forms. ", "notes": ["In HSE06 and r²SCAN H253 starts on C158 alone, and not midway in a bond."], "conventions": "The reaction energy is the end's less the start's. Each is this route's own local minimum, with the reactants or the products side by side, and their lowest form can lie well under it. Atoms keep their numbers in the clean stack, but for added ones and the site's own H, which follow those, and z runs across the layers. Each near atom is given in one periodic image, so a bond may cross the cell's edge. An IAO charge is an atom's charge in our DFT code's intrinsic atomic orbitals. This thin cell's gap is wider than the bulk's, so it can hold a carrier on atoms that it would leave in a thick layer.", "bonds_in_HSE06": {"broken": ["Si157–H252", "C158–H253"], "formed": ["H252–H253"]}, "barrier_eV": {"HSE06": 0.82, "HISS": 0.93, "r²SCAN": 0.78}, "reverse_barrier_eV": {"HSE06": 1.0, "HISS": 1.08, "r²SCAN": 0.98}, "reaction_energy_eV": {"HSE06": -0.18, "HISS": -0.15, "r²SCAN": -0.2}, "eV over the neutral dangling bond alone, H₂ in the gas and a hole at the valence edge of 4H-SiC": {"start": {"HSE06": -1.37, "HISS": -1.69, "r²SCAN": -0.9}, "top": {"HSE06": -0.55, "HISS": -0.76, "r²SCAN": -0.12}, "end": {"HSE06": -1.55, "HISS": -1.84, "r²SCAN": -1.1}}, "agreement_of_the_functionals": {"spread_of_the_barrier": "0.15 eV, or 18% of HSE06's barrier", "all_give_the_reaction_energy_one_sign": true}, "paths": {"HSE06": {"distance_along_it_angstrom": [0.0, 0.48, 0.93, 1.39, 1.77, 2.21, 2.63], "uncorrected_energy_eV": [0.0, 0.14, 0.82, 0.23, -0.05, -0.16, -0.18], "lengths_angstrom": {"Si151–H253": [2.08, 2.26, 2.49, 2.75, 2.99, 3.28, 3.59], "Si157–H252": [1.48, 1.49, 1.61, 1.83, 1.97, 2.04, 2.03], "C158–H253": [1.11, 1.14, 1.5, 1.98, 2.27, 2.55, 2.75], "H252–H253": [2.15, 1.64, 1.09, 0.79, 0.77, 0.77, 0.77]}}, "r²SCAN": {"distance_along_it_angstrom": [0.0, 0.43, 0.94, 1.35, 1.83, 2.25, 2.66], "uncorrected_energy_eV": [0.0, 0.08, 0.78, 0.28, -0.08, -0.18, -0.2], "lengths_angstrom": {"Si151–H253": [2.08, 2.24, 2.49, 2.73, 3.01, 3.31, 3.6], "Si157–H252": [1.48, 1.48, 1.61, 1.81, 2.0, 2.07, 2.06], "C158–H253": [1.11, 1.13, 1.51, 1.94, 2.32, 2.58, 2.77], "H252–H253": [2.15, 1.73, 1.09, 0.8, 0.77, 0.77, 0.77]}}}, "hydrogen's_vibrations_in_r²SCAN": {"moving_atoms_with_all_others_held": ["H252", "H253"], "harmonic_modes_per_cm": {"start": [670, 721, 784, 839, 2206, 2734], "top": ["1331i", 548, 996, 1070, 1743, 1877], "end": [198, 289, 309, 581, 743, 4043]}, "zero_point_energy_to_add_eV": {"barrier": {"H": -0.107, "D": -0.075}, "reverse_barrier": {"H": 0.004, "D": 0.003}, "reaction_energy": {"H": -0.111, "D": -0.078}}}, "rates": {"about": "Estimates as (kT/h) exp(−barrier/kT), with any zero-point term above, and with no entropy or tunnelling. They are for atoms that already lie as at that end, so the supply of a reactant isn't in them. A barrier under 0.15 eV has none, nor has a path with no top between its ends, or an end that is held or that lies over a dip. The isotope ratio is from the harmonic partition functions of the modes above. An error of 0.1 eV is a factor of 18 at 125 °C, and of 6 at 400 °C.", "forward at 125 °C": {"log10_per_second": {"HSE06": 3.9, "HISS": 2.5, "r²SCAN": 4.4}, "spread_in_decades": 1.9, "rate_over_that_with_D_for_every_moving_H": 2.8}, "forward at 400 °C": {"log10_per_second": {"HSE06": 7.8, "HISS": 7.0, "r²SCAN": 8.1}, "spread_in_decades": 1.1, "rate_over_that_with_D_for_every_moving_H": 2.0}, "reverse at 125 °C": {"log10_per_second": {"HSE06": 0.2, "HISS": -0.8, "r²SCAN": 0.5}, "spread_in_decades": 1.3, "rate_over_that_with_D_for_every_moving_H": 1.8}, "reverse at 400 °C": {"log10_per_second": {"HSE06": 5.6, "HISS": 5.0, "r²SCAN": 5.8}, "spread_in_decades": 0.8, "rate_over_that_with_D_for_every_moving_H": 1.9}}, "electrons_in_HSE06": {"gap of 4H-SiC, eV": 3.13, "start": {"iao_charges": {"H252": -0.11, "H253": 0.31, "Si157": 1.06, "Si151": 1.41, "C158": -1.12}}, "top": {"iao_charges": {"H252": -0.04, "H253": 0.26, "Si157": 1.17, "Si151": 1.39, "C158": -1.12}, "localised orbitals over the valence edge of 4H-SiC": [{"eV": 3.25, "spin": "both", "filling": 0.0, "largest_shares": {"H253": 0.11, "H252": 0.08, "Si139": 0.07, "Si157": 0.07}}]}, "end": {"iao_charges": {"H252": 0.08, "H253": 0.09, "Si157": 1.25, "Si151": 1.39, "C158": -1.12}, "localised orbitals over the valence edge of 4H-SiC": [{"eV": 2.89, "spin": "both", "filling": 0.0, "largest_shares": {"Si157": 0.25, "Si125": 0.06, "Si139": 0.05, "H252": 0.05}}]}}, "ends_in_HSE06": {"start": [{"atom": "H252", "bonds_angstrom": {"Si157": 1.477}}, {"atom": "H253", "bonds_angstrom": {"C158": 1.114}}, {"atom": "Si157", "bonds_angstrom": {"H252": 1.477, "N148": 1.733, "C144": 1.857, "C158": 1.984}, "bond_angles_degrees": [102.4, 106.9, 109.5, 110.3, 112.8, 115.0]}, {"atom": "Si151", "bonds_angstrom": {"O243": 1.611, "N152": 1.736, "C138": 1.856, "C158": 1.994}, "bond_angles_degrees": [100.3, 108.8, 108.9, 111.2, 112.8, 114.3]}, {"atom": "C158", "bonds_angstrom": {"H253": 1.114, "Si174": 1.972, "Si157": 1.984, "Si151": 1.994, "Si139": 2.047}}], "end": [{"atom": "H252", "bonds_angstrom": {"H253": 0.769}}, {"atom": "H253", "bonds_angstrom": {"H252": 0.769}}, {"atom": "Si157", "bonds_angstrom": {"N148": 1.703, "C144": 1.813, "C158": 1.832}, "bond_angles_degrees": [109.2, 118.1, 122.1]}, {"atom": "Si151", "bonds_angstrom": {"O243": 1.612, "N152": 1.76, "C138": 1.878, "C158": 1.918}, "bond_angles_degrees": [106.0, 107.8, 108.7, 109.2, 111.2, 113.9]}, {"atom": "C158", "bonds_angstrom": {"Si157": 1.832, "Si174": 1.899, "Si151": 1.918, "Si139": 1.943}, "bond_angles_degrees": [100.6, 103.1, 104.5, 111.0, 114.2, 120.8]}]}, "near_atoms_in_HSE06_angstrom": {"start": {"H253": [-0.06, 0.71, 0.02], "H252": [-0.11, -1.43, 0.17], "C158": [0.43, 0.98, -0.95], "Si157": [0.48, -0.99, -1.11], "O243": [-2.08, 1.32, 0.19], "Si174": [1.55, 1.94, 0.37], "Si151": [-1.38, 1.79, -1.18], "O194": [1.05, 1.47, 1.82], "N148": [2.06, -1.68, -1.29], "C144": [-0.52, -1.54, -2.58], "Si139": [1.32, 1.64, -2.67], "O214": [3.1, 1.53, 0.13], "C138": [-2.28, 1.01, -2.6], "O246": [1.12, 3.49, 0.13], "O228": [-2.13, -2.22, 2.14], "N152": [-1.21, 3.51, -1.35], "Si129": [3.03, -0.95, -2.61], "C130": [3.04, 0.96, -2.6], "Si147": [2.08, -3.43, -1.04], "O198": [-2.18, -3.62, -0.03], "Si125": [0.39, -0.92, -4.16], "Si159": [0.4, 4.18, -1.18], "Si143": [-0.46, -3.45, -2.61], "N160": [0.48, -4.15, -1.27], "Si188": [-2.15, -3.71, 1.56], "Si119": [-1.39, 1.63, -4.18], "Si131": [-4.07, 1.64, -2.63], "Si141": [-2.22, 4.16, -2.66]}, "top, those over 0.1 Å from the start": {"H253": [0.0, 0.0, 0.0], "H252": [-0.13, -1.06, 0.21], "Si157": [0.52, -0.9, -1.25]}, "end, those over 0.1 Å from the start": {"H253": [-0.04, -1.13, 0.6], "H252": [-0.39, -1.71, 0.24], "C158": [0.46, 1.02, -1.05], "Si157": [0.55, -0.8, -1.31], "Si174": [1.46, 1.85, 0.32]}}, "other_routes_in_r²SCAN": ["Its top lies 0.09 eV over the given one's."], "run_times": ["r²SCAN relaxation in our DFT code (251 atoms): 35 s on 16 vCPUs (AMD EPYC).", "r²SCAN single point with a search for lower states in our DFT code, 5 runs (250 to 252 atoms): 76 to 367 s each on 16 vCPUs (AMD EPYC, Intel Xeon).", "sketches of the reaction's routes from a model of springs: 6 s on 2 vCPUs (Intel Xeon).", "searches for saddles and their ends with a learned potential, and not DFT (252 atoms): 20 s on one shared H100.", "r²SCAN single point in our DFT code, 2 runs (252 atoms): 25 to 61 s each on 16 vCPUs (AMD EPYC).", "r²SCAN relaxation of a reaction's end in our DFT code, 5 runs (250 to 252 atoms): 47 to 106 s each on 16 vCPUs (AMD EPYC, Intel Xeon).", "r²SCAN elastic band in our DFT code, 2 runs (252 atoms): 466 to 696 s each on 16 vCPUs (AMD EPYC, Intel Xeon).", "HSE06 relaxation in our DFT code (251 atoms): 246 s on 16 vCPUs (AMD EPYC).", "HSE06 single point with a search for lower states in our DFT code, 2 runs (250 to 251 atoms): 25 to 27 s each on one H200.", "HSE06 relaxation of a reaction's end in our DFT code, 2 runs (252 atoms): 206 to 213 s each on 16 vCPUs (AMD EPYC, Intel Xeon).", "HSE06 elastic band in our DFT code (252 atoms): 3,278 s on 16 vCPUs (AMD EPYC).", "HSE06 single point with a search for lower states in our DFT code, 3 runs (252 atoms): 1,052 to 1,592 s each on 16 vCPUs (AMD EPYC, AMD EPYC 9755, Intel Xeon).", "HSE06 relaxation of a reaction's end in our DFT code (250 atoms): 17 s on one H200.", "HISS single point with a search for lower states in our DFT code, 3 runs (252 atoms): 1,024 to 1,645 s each on 16 vCPUs (Intel Xeon).", "HISS single point with a search for lower states in our DFT code, 2 runs (250 to 251 atoms): 45 s each on one H200.", "r²SCAN displacements of hydrogen in our DFT code, 3 runs (252 atoms): 305 to 1,586 s each on 16 vCPUs (AMD EPYC, Intel Xeon)."]}